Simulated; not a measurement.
{"formula": "Cs2Rb3H5", "space_group": "C2/m", "property": "electric field gradients and quadrupole couplings", "method": {"name": "r²SCAN+rVV10", "program": "dft", "known_error": "In our tests on 74 crystals, 83 quadrupole couplings of various elements lay typically 10% from the measured ones, and within 25% four times in five, though small ones can be far off."}, "notes": ["The gradients are for atoms at rest. Vzz is the tensor's principal value of largest size. A coupling is the size of eQVzz/h, for the isotope's tabulated quadrupole moment Q (Stone, IAEA, INDC(NDS)-0833, 2021). A site's number counts its element's sites in the structure's order.", "Our tests had no ²H.", "The remaining notes are on the crystal's structure and ground state.", "The gap in r²SCAN+rVV10 is typically 20 to 30% too narrow, by our tests."], "values": {"sites": {"Cs": {"Vzz_1e21_V_per_m2": -1.11, "asymmetry": 0.08, "isotope": "133Cs", "quadrupole_coupling_size_MHz": 0.092, "highest_NQR_line_MHz": 0.02}, "Rb1": {"Vzz_1e21_V_per_m2": -1.69, "asymmetry": 0.25, "Vzz_axis": "at 49° to the line to its nearest atom, an H", "isotope": "87Rb", "quadrupole_coupling_size_MHz": 5.46, "highest_NQR_line_MHz": 2.76}, "Rb2": {"Vzz_1e21_V_per_m2": 5.73, "asymmetry": 0.45, "Vzz_axis": "along b", "isotope": "87Rb", "quadrupole_coupling_size_MHz": 18.5, "highest_NQR_line_MHz": 9.56}, "H1": {"Vzz_1e21_V_per_m2": 0.125, "asymmetry": 0.18, "isotope": "2H", "quadrupole_coupling_size_MHz": 0.0086, "highest_NQR_line_MHz": 0.0069}, "H2": {"Vzz_1e21_V_per_m2": -0.01, "asymmetry": 0.46, "isotope": "2H", "quadrupole_coupling_size_MHz": 0.0007, "highest_NQR_line_MHz": 0.0006}, "H3": {"Vzz_1e21_V_per_m2": 0.027, "asymmetry": 0.51, "isotope": "2H", "quadrupole_coupling_size_MHz": 0.0019, "highest_NQR_line_MHz": 0.0016}}}, "structure": {"cell": {"a": 15.193, "b": 4.232, "c": 10.94, "beta": 125.78}, "sites": [["Cs", "4i", 0.1761, 0, 0.7713], ["Rb", "2a", 0, 0, 0], ["Rb", "4i", 0.3877, 0, 0.6233], ["H", "2d", 0, 0.5, 0.5], ["H", "4i", 0.2004, 0, 0.3089], ["H", "4i", 0.4059, 0, 0.0871]], "relaxed_in": "r²SCAN+rVV10", "starting_structure": "a calculated one from the Alexandria database"}, "ground_state": {"method": "r²SCAN+rVV10", "program": "dft", "energy_above_hull_meV_per_atom": 27, "magnetic_order": "none"}, "run_times": {"this_property": ["r²SCAN+rVV10 single point with electric field gradients (10 atoms, 144 k-points): 3 s on 16 vCPUs (AMD EPYC)."]}}